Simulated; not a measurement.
{"formula": "SrF2", "space_group": "Fm-3m", "property": "relaxed structure and ground state", "method": {"name": "r²SCAN+D4", "program": "dft", "in_general": "The crystal is relaxed with density functional theory in a plane-wave PAW code, using r²SCAN+D4, with spin. That is r²SCAN, a meta-GGA functional, with the D4 correction for dispersion forces. DFT starts from a learned potential's guess (PET-MAD or PET-OMat) where that lies near the starting structure, and from the starting structure too where the guess goes far. A few collinear magnetic orders are tried wherever a moment survives, and the relaxation keeps the starting symmetry unless such an order lowers it. All this is at 0 K, for perfectly ordered crystals, without zero-point energy, spin–orbit coupling or a Hubbard U. D4 adds an attraction between pairs of atoms, whose strength goes by their elements, their numbers of neighbours and their estimated charges, and a term for triples. For many elements the pairs' strength can change abruptly with the number of neighbours, which put steps of up to 40 meV per atom in the energies of their measured crystals as we scaled the cells. Such steps turned up with Be, Na, Mg, K, Ca, Cr, Mn, Fe, Co, Ni, Rb, Sr, Tc, Ru, Pd, In, Sn, Cs, Ba, Eu, Re, Os, Tl and Pb, though seldom with some of them. Smaller ones, of up to about 7 meV per atom, also turned up with some of the other elements, most often Mo and W."}, "notes": ["The dispersion term of r²SCAN+D4 can change abruptly with an atom's number of neighbours. As we scaled measured crystals' cells, this put steps of up to 14 meV per atom in the energies of some with Sr. We didn't check this crystal or its elements' references for such a step. One could make its cell and energy wrong."], "structure": {"cell": {"a": 5.78}, "sites": [["Sr", "4a", 0, 0, 0], ["F", "8c", 0.25, 0.25, 0.25]], "relaxed_in": "r²SCAN+D4", "starting_structure": "a measured one from the Crystallography Open Database", "before_relaxation": {"space_group": "Fm-3m", "cell": {"a": 5.8}, "sites": [["Sr", "4a", 0, 0, 0], ["F", "8c", 0.25, 0.25, 0.25]]}}, "values": {"volume_Å3_per_atom": 16.09, "density_g_per_cm3": 4.32, "formation_energy_eV_per_atom": -4.267, "band_gap_eV": 7.63, "least_direct_gap_eV": 7.73, "magnetic_order": "none"}, "measured": ["Measured at an unlisted temperature: a = 5.800 Å (Wyckoff, Crystal Structures, volume 1, 1963; COD 9009043). The relaxed volume is 1.0% smaller."], "notes_on_the_results": {"notes": ["Relaxed SrF₂: space group Fm-3m, 3 atoms in the primitive cell, 16.09 Å³ per atom, 4.32 g/cm³", "Neighbours: Sr has 8 F at 2.50 Å [SrF₈ cube]. F has 4 Sr at 2.50 Å.", "Formation energy: −4.267 eV per atom, from fcc Sr (space group Fm-3m, ferromagnetic in r²SCAN+D4, unlike the real metal; the moments lower it by about 8 meV per atom) and F₂ molecules.", "Magnetism: no moments survive from a start with parallel spins.", "Band gap (r²SCAN+D4): 7.63 eV, indirect, from X to Γ. The least direct gap is 7.73 eV, at Γ."]}, "run_times": {"this_calculation": ["r²SCAN+D4 single point, 2 runs (3 atoms): 1 s (9×9×9 k-mesh) and 2 s (6×6×6 k-mesh, spin-polarised) on 4 vCPUs (Intel Xeon).", "r²SCAN+D4 relaxation (3 atoms, 6×6×6 k-mesh, 4 steps): 3 s on 4 vCPUs (Intel Xeon).", "r²SCAN+D4 single point with band energies, 2 runs (3 atoms, 6×6×6 k-mesh): 1 s (bands at 46 k-points) and 1 s (bands at 6 k-points) on 4 vCPUs (Intel Xeon).", "Together these used 32 vCPU-seconds."]}}